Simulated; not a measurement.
{"formula": "C12H18O4", "space_group": "P-1", "property": "effective masses", "method": {"name": "r²SCAN+rVV10 without spin–orbit coupling or phonons, as the bare bands' conductivity masses, averaged over each edge's carriers at 300 K", "program": "The DFT code and BoltzTraP2 26.3.1"}, "notes": ["A carrier's mass is the harmonic mean over directions.", "The distance to the next band is the least at one k-point, among the states within 0.1 eV of the edge.", "A density-of-states mass gives the effective density of states at 300 K, and can lie under the conductivity mass where a band isn't parabolic.", "Values are capped at 50 mₑ. A heavier mass is only rough, and the interpolation's noise can make it far too light.", "Coordinates of k are in the reciprocal axes of the conventional cell.", "The remaining notes are on the crystal's structure and ground state.", "In a crystal of molecules, the gap in r²SCAN+rVV10 was typically 35 to 45% narrower than by G₀W₀ in our tests."], "structure": {"cell": {"a": 6.586, "b": 9.582, "c": 9.763, "alpha": 101.14, "beta": 98.82, "gamma": 109.59}, "sites": [["C", "2i", 0.0381, 0.3817, 0.1655], ["C", "2i", 0.0325, 0.078, 0.3511], ["C", "2i", 0.0141, 0.7513, 0.9678], ["C", "2i", 0.0791, 0.1585, 0.233], ["C", "2i", 0.1166, 0.877, 0.8944], ["C", "2i", 0.181, 0.3393, 0.2798], ["C", "2i", 0.1991, 0.4142, 0.4358], ["C", "2i", 0.1959, 0.65, 0.8028], ["C", "2i", 0.3017, 0.8269, 0.8478], ["C", "2i", 0.3246, 0.5802, 0.8888], ["C", "2i", 0.4041, 0.8964, 0.7378], ["C", "2i", 0.4338, 0.8678, 0.317], ["H", "2i", 0.0714, 0.8842, 0.5857], ["H", "2i", 0.0491, 0.0462, 0.6942], ["H", "2i", 0.0412, 0.3758, 0.4668], ["H", "2i", 0.1176, 0.4979, 0.1551], ["H", "2i", 0.1352, 0.2427, 0.0002], ["H", "2i", 0.13, 0.7499, 0.0596], ["H", "2i", 0.1983, 0.1201, 0.1861], ["H", "2i", 0.1883, 0.1009, 0.4256], ["H", "2i", 0.1811, 0.9953, 0.9599], ["H", "2i", 0.1838, 0.6018, 0.6898], ["H", "2i", 0.2595, 0.5392, 0.4563], ["H", "2i", 0.3493, 0.3772, 0.2624], ["H", "2i", 0.3165, 0.387, 0.5073], ["H", "2i", 0.2781, 0.8781, 0.3314], ["H", "2i", 0.383, 0.4011, 0.8932], ["H", "2i", 0.4354, 0.8631, 0.9445], ["H", "2i", 0.4077, 0.7489, 0.2697], ["H", "2i", 0.4476, 0.0882, 0.5796], ["O", "2i", 0.2866, 0.4357, 0.8283], ["O", "2i", 0.4203, 0.827, 0.6248], ["O", "2i", 0.4806, 0.0497, 0.7831], ["O", "2i", 0.4535, 0.6513, 1.0066]], "relaxed_in": "r²SCAN+rVV10", "starting_structure": "a measured one from the Crystallography Open Database"}, "values": {"electron_mass_mₑ": "over 50", "electron_masses_by_direction_mₑ": {"at 3° from b": 40, "at 28° from [111]": "over 50", "at 12° from [10−1]": "over 50"}, "electron_density_of_states_mass_mₑ": 19, "effective_density_of_conduction_states_at_300_K_per_cm3": 2e+21, "conduction_bottom_at": "near k = (0.18, 0, −0.29)", "distance_to_the_next_conduction_band_eV": 0.22, "hole_mass_mₑ": 23, "hole_masses_by_direction_mₑ": {"at 15° from [1−10]": 15, "at 25° from [111]": 27, "at 16° from c": 37}, "hole_density_of_states_mass_mₑ": 14, "effective_density_of_valence_states_at_300_K_per_cm3": 1.3e+21, "valence_top_at": "near k = (0.1, −0.15, 0.33)", "distance_to_the_next_valence_band_eV": 0.0}, "ground_state": {"method": "r²SCAN+rVV10", "program": "dft", "energy_above_hull_meV_per_atom": 130, "magnetic_order": "none"}, "notes_on_the_results": {"notes": ["Electrons, whose edge lies at a point near k = (0.18, 0, −0.29): 39.5 mₑ at 3° from b, 300 at 28° from [111] and 700 at 12° from [10−1], with a harmonic mean of 100. Their density-of-states mass, with all bands and valleys, is 18.7 mₑ. At the edge's own wavevector, the next band lies 0.30 eV higher. Among the states within 0.1 eV of the edge, that vertical distance falls to about 0.22 eV.", "The remaining notes are on the crystal's structure and ground state.", "Its volume ends 8% smaller and its cell's c ends 6% shorter than in the measured structure from which it began. The calculation leaves out thermal and zero-point expansion."], "on_the_method": {"known_error": "We have no test on crystals of molecules or on bands as narrow as its electrons' and holes', whose masses depend strongly on the functional, and whose real carriers often hop as small polarons."}}, "run_times": {"this_property": ["r²SCAN+rVV10 single point with band energies, 5 runs (68 atoms, 24 k-points): from 12 s (bands at 2 k-points) to 2.2 min (bands at 320 k-points) on 16 vCPUs, summing to 4.2 min.", "BoltzTraP2, band interpolation and Boltzmann transport (68 atoms, 7 bands, 184 irreducible k-points): 4 s on 4 vCPUs (Intel Xeon).", "Together these used 68 vCPU-minutes."]}}